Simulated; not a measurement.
{"formula": "PtIn2I8", "space_group": "C2/m", "property": "electric field gradients and quadrupole couplings", "method": {"name": "r²SCAN+rVV10", "program": "dft", "known_error": "In our tests on 74 crystals, 83 quadrupole couplings of various elements lay typically 10% from the measured ones, and within 25% four times in five, though small ones can be far off."}, "notes": ["The gradients are for atoms at rest. Vzz is the tensor's principal value of largest size. A coupling is the size of eQVzz/h, for the isotope's tabulated quadrupole moment Q (Stone, IAEA, INDC(NDS)-0833, 2021). A site's number counts its element's sites in the structure's order.", "Spin–orbit coupling is left out, which can move the gradients at and beside Pt, In and I. In our tests it moved some heavy elements' by next to nothing, and Bi's in Bi₂Se₃ by over half."], "caution": "The crystal's structure or ground state is in some doubt; see the notes after the results.", "structure": {"cell": {"a": 14.207, "b": 8.226, "c": 7.861, "beta": 94.53}, "sites": [["Pt", "2a", 0, 0, 0], ["In", "4i", 0.2166, 0, 0.34], ["I", "4i", 0.1641, 0, 0.6617], ["I", "4i", 0.4023, 0, 0.3142], ["I", "8j", 0.1133, 0.2278, 0.1311]], "relaxed_in": "r²SCAN+rVV10", "starting_structure": "a calculated one, made by putting other elements into a structure from the Materials Project or the Crystallography Open Database and relaxing it with the learned potential PET-OMat"}, "values": {"sites": {"Pt": {"Vzz_1e21_V_per_m2": null}, "In": {"Vzz_1e21_V_per_m2": 13.1, "asymmetry": 0.54, "isotope": "115In", "quadrupole_coupling_size_MHz": 244, "highest_NQR_line_MHz": 39.7}, "I1": {"Vzz_1e21_V_per_m2": 62.8, "asymmetry": 0.02, "Vzz_axis": "towards a neighbouring In", "isotope": "127I", "quadrupole_coupling_size_MHz": 1045, "highest_NQR_line_MHz": 313}, "I2": {"Vzz_1e21_V_per_m2": 67.9, "asymmetry": 0.05, "Vzz_axis": "along a (towards a neighbouring In)", "isotope": "127I", "quadrupole_coupling_size_MHz": 1129, "highest_NQR_line_MHz": 339}, "I3": {"Vzz_1e21_V_per_m2": -57.3, "asymmetry": 0.59, "Vzz_axis": "at 90° to its shortest bond (to Pt)", "isotope": "127I", "quadrupole_coupling_size_MHz": 953, "highest_NQR_line_MHz": 270}}}, "ground_state": {"method": "r²SCAN+rVV10", "program": "dft", "energy_above_hull_meV_per_atom": 55, "magnetic_order": "none"}, "notes_on_the_results": {"notes": ["In 10²¹ V/m², Vzz comes out as −21.4 (asymmetry 0.02) at Pt. That isn't given as a value, since it's what is left of large parts that cancel, on which our codes have disagreed.", "By Löwdin's projections, I1's p orbital along the axis of Vzz holds 1.47 electrons, and the two across it 1.89 each on average; I2's p orbital along the axis of Vzz holds 1.45 electrons, and the two across it 1.91 each on average; I3's p orbital along the axis of Vzz holds 1.94 electrons, and the two across it 1.56 each on average. These counts move charge from anions to cations, so they compare only between sites with like neighbours, and to about 0.03 electron. In our tests such counts followed large changes of a gradient, but not always those of about 10%.", "The remaining notes are on the crystal's structure and ground state.", "The crystal's relaxation moved far from the starting structure.", "In our tests on crystals of molecules, so narrow a gap in r²SCAN+rVV10 was typically 25 to 40% narrower than HSE06's."]}, "run_times": {"this_property": ["r²SCAN+rVV10 single point with electric field gradients (11 atoms, 90 k-points): 19 s on 16 vCPUs (Intel Xeon).", "r²SCAN+rVV10 single point (11 atoms, 90 k-points): 22 s on 16 vCPUs (Intel Xeon).", "Together these used 11 vCPU-minutes."]}}